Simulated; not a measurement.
{"formula": "Sr2Zn2In", "space_group": "Cmmm", "property": "electric field gradients and quadrupole couplings", "method": {"name": "r²SCAN", "program": "dft", "known_error": "In our tests on 74 crystals, 83 quadrupole couplings of various elements lay typically 10% from the measured ones, and within 25% four times in five, though small ones can be far off."}, "notes": ["The gradients are for atoms at rest. Vzz is the tensor's principal value of largest size. A coupling is the size of eQVzz/h, for the isotope's tabulated quadrupole moment Q (Stone, IAEA, INDC(NDS)-0833, 2021).", "Spin–orbit coupling is left out, which can move the gradients at and beside In. In our tests it moved some heavy elements' by next to nothing, and Bi's in Bi₂Se₃ by over half."], "caution": "Some of these results are doubtful; see the notes after them.", "values": {"sites": {"Sr": {"Vzz_1e21_V_per_m2": 1.6, "asymmetry": 0.95, "isotope": "87Sr", "quadrupole_coupling_size_MHz": 11.8, "highest_NQR_line_MHz": 1.82}, "Zn": {"Vzz_1e21_V_per_m2": 5.35, "asymmetry": 0.44, "isotope": "67Zn", "quadrupole_coupling_size_MHz": 15.8, "highest_NQR_line_MHz": 4.57}, "In": {"Vzz_1e21_V_per_m2": -6.37, "asymmetry": 0.69, "Vzz_axis": "along b (towards a neighbouring Zn)", "isotope": "115In", "quadrupole_coupling_size_MHz": 119, "highest_NQR_line_MHz": 19.0}}}, "structure": {"cell": {"a": 4.481, "b": 14.988, "c": 4.184}, "sites": [["Sr", "4i", 0, 0.1239, 0], ["Zn", "4j", 0, 0.2935, 0.5], ["In", "2c", 0.5, 0, 0.5]], "relaxed_in": "r²SCAN", "starting_structure": "a calculated one from the Alexandria database"}, "ground_state": {"method": "r²SCAN", "program": "dft", "energy_above_hull_meV_per_atom": 27, "magnetic_order": "none"}, "notes_on_the_results": {"notes": ["At In, a coarser mesh of k-points changes the gradient by 6%.", "By Löwdin's projections, In's p orbital along the axis of Vzz holds 0.98 electrons, and the two across it 0.77 each on average. These counts move charge from anions to cations, so they compare only between sites with like neighbours, and to about 0.03 electron. In our tests such counts followed large changes of a gradient, but not always those of about 10%.", "At Sr and Zn, a coarser mesh of k-points may change the gradient by up to a quarter, or by 0.04 × 10²¹ V/m² where it is small.", "Where the asymmetry is near 1, Vzz's sign and axis say little.", "The remaining notes are on the crystal's structure and ground state.", "Another structure of this formula, one from Alexandria in space group C2/c, lies 22 meV per atom below the crystal."]}, "run_times": {"this_property": ["r²SCAN single point with electric field gradients (5 atoms, 2,880 k-points): 13 s on 16 vCPUs (AMD EPYC).", "r²SCAN single point with electric field gradients (5 atoms, 1,350 k-points): 22 s on 4 vCPUs (AMD EPYC).", "r²SCAN single point (5 atoms, 672 k-points): 18 s on 4 vCPUs (AMD EPYC).", "Together these used 6.1 vCPU-minutes."]}}